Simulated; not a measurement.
{"formula": "K3InF7", "space_group": "Cm", "property": "relaxed structure and formation energy", "method": {"name": "r²SCAN", "program": "dft", "known_error": "On oxides and halides in our tests, it missed measured formation enthalpies by 0.07 eV per atom and volumes by 1% on average. Its competing phases and elements may have used any of our builds. Put on one zero, their energies agreed within 0.13 meV per atom in nine of ten, but about one magnetic run in fifty ended in another state."}, "notes": ["The hull is built from a list of measured and predicted phases of these elements, in the same method. Most of those were relaxed by a learned potential and then loosely by DFT, which in a few left the potential's cell as it was.", "A label such as K1 counts that element's sites, in the structure's order.", "The formation energy is relative to bcc K, tetragonal In and F₂ molecules.", "Our list of phases has no other structure of this formula, so none was compared.", "Where the moments lie on non-metals, the gap in r²SCAN can be far narrower than a hybrid functional's.", "r²SCAN can choose the wrong magnetic order, or give one to a crystal that really has none."], "caution": "Some of these results are doubtful; see the notes after them.", "structure": {"cell": {"a": 8.8, "b": 9.347, "c": 6.006, "beta": 130.46}, "sites": [["K", "2a", 0, 0, 0], ["K", "4b", 0.0456, 0.2649, 0.5396], ["In", "2a", 0.4771, 0, 0.9809], ["F", "2a", 0.1917, 0, 0.5642], ["F", "2a", 0.3613, 0, 0.1882], ["F", "2a", 0.6488, 0, 0.8612], ["F", "4b", 0.2561, 0.3971, 0.4189], ["F", "4b", 0.4447, 0.2226, 0.9347]], "relaxed_in": "r²SCAN", "before_relaxation": {"source": "a calculated one from the Alexandria database", "space_group": "Cm", "cell": {"a": 8.783, "b": 9.196, "c": 6.439, "beta": 127.98}, "sites": [["K", "2a", 0, 0, 0], ["K", "4b", 0.0187, 0.2725, 0.4718], ["In", "2a", 0.4633, 0, 0.9143], ["F", "2a", 0.1884, 0, 0.524], ["F", "2a", 0.3293, 0, 0.0919], ["F", "2a", 0.6264, 0, 0.7779], ["F", "4b", 0.1867, 0.3638, 0.2501], ["F", "4b", 0.4125, 0.232, 0.8174]]}}, "values": {"formation_energy_eV_per_atom": -2.694, "energy_above_hull_meV_per_atom": 38, "cohesive_energy_eV_per_atom": 3.7, "band_gap_eV": 1.62, "gap_is_direct": true, "least_direct_gap_eV": 1.62, "density_g_per_cm3": 3.23, "volume_Å3_per_atom": 17.09, "magnetic_order": "ferromagnetic", "kind_of_order_is_decided_in_this_method": false, "net_moment_μB_per_formula_unit": 1.0, "dimensions_of_bonding": 3, "is_polar": true, "nearest_neighbours_Å": {"F–F": 1.92, "In–F": 2.05, "K–F": 2.59}, "neighbours": {"K1": "7 F at 2.59 to 2.83 Å", "K2": "8 F at 2.63 to 3.13 Å", "In": "7 F at 2.05 to 2.34 Å", "F1, F2 and F3": "1 In at 2.05 to 2.10 Å and 3 K at 2.59 to 2.75 Å", "F4": "1 F at 1.92 Å, 1 In at 2.34 Å (F–F–In 66°) and 3 K (1 at 2.63, 1 at 2.69 and 1 at 2.83 Å)", "F5": "1 In at 2.09 Å and 4 K at 2.62 to 3.13 Å"}, "shortest_distances_of_other_pairs_Å": {"K–In": 3.72, "K–K": 3.76}, "lowest_mixture_of_other_formulas": [{"formula": "K3InF6", "space_group": "P2_1/c", "share_of_atoms": 0.455, "formation_energy_eV_per_atom": -2.995, "structure_is_from": "OQMD"}, {"formula": "K2InF5", "space_group": "Pnma", "share_of_atoms": 0.364, "formation_energy_eV_per_atom": -2.983, "structure_is_by_analogy": true}, {"formula": "KF3", "space_group": "Pnma", "share_of_atoms": 0.182, "formation_energy_eV_per_atom": -1.571, "structure_is_by_analogy": true}], "energy_above_that_mixture_meV_per_atom": 38}, "notes_on_the_results": {"notes": ["DFT reaches this structure both by itself and after a learned potential has taken the relaxation's first steps. No distortion of lower symmetry was looked for, except any that an order of spins or orbitals brings, so the crystal may be unstable against one.", "The lowest orders that were compared lie within 1 meV per magnetic atom of each other, so in this method the crystal would order only below about 10 K, if at all, unless other pairs of spins couple more strongly.", "The crystal's relaxation moved far from the starting structure.", "The magnetic order is undecided, since the lowest states are too close to rank with confidence.", "The gap depends on the order: in r²SCAN and on the same k-points, another state, with opposed spins and no net moment, has a gap that is 0.07 eV wider.", "The band gap is direct, at the zone-boundary point k = (0, 1, 0). Both edges of the gap belong to the minority spin. Here k is in the reciprocal axes of the conventional cell."]}, "run_times": {"relaxation_and_ground_state": ["The learned potential PET-MAD, first guess at the structure, which DFT may not use (11 atoms): 18 s on 4 vCPUs (Intel Xeon).", "r²SCAN single point, 14 runs: from 10 s (11 atoms, 48 k-points, light settings) to 44 s (22 atoms, 30 k-points, spin-polarised, light settings) on 4 vCPUs (Intel Xeon), summing to 6.6 min.", "r²SCAN single point, 10 runs (spin-polarised): from 9 s (22 atoms, 32 k-points, light settings) to 23 s (22 atoms, 72 k-points, light settings) on 16 vCPUs, summing to 2.6 min.", "r²SCAN relaxation, 4 runs (11 atoms, spin-polarised): from 10 s (48 k-points, 2 steps) to 34 s (200 k-points, 12 steps) on 16 vCPUs (Intel Xeon), summing to 68 s.", "r²SCAN single point (11 atoms, 48 k-points, spin-polarised, light settings): 74 s on 4 vCPUs (Intel Xeon).", "r²SCAN single point with band energies, 2 runs (11 atoms, 6×6×6 k-mesh, spin-polarised): 28 s (bands at 27 k-points) and 40 s (bands at 105 k-points) on 16 vCPUs (Intel Xeon).", "Together these used 1.9 vCPU-hours."]}}